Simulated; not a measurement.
{"formula": "BaSrMgF6", "space_group": "P-31c", "property": "electric field gradients and quadrupole couplings", "method": {"name": "r²SCAN", "program": "dft", "known_error": "In our tests on 74 crystals, 83 quadrupole couplings of various elements lay typically 10% from the measured ones, and within 25% four times in five, though small ones can be far off."}, "notes": ["The gradients are for atoms at rest. Vzz is the tensor's principal value of largest size. A coupling is the size of eQVzz/h, for the isotope's tabulated quadrupole moment Q (Stone, IAEA, INDC(NDS)-0833, 2021).", "The remaining notes are on the crystal's structure and ground state.", "The gap of a halide in r²SCAN is typically 25 to 35% too narrow, by our tests."], "values": {"sites": {"Ba": {"Vzz_1e21_V_per_m2": 0.67, "asymmetry": 0.0, "isotope": "137Ba", "quadrupole_coupling_size_MHz": 3.82, "highest_NQR_line_MHz": 1.91}, "Sr": {"Vzz_1e21_V_per_m2": 8.2, "asymmetry": 0.0, "isotope": "87Sr", "quadrupole_coupling_size_MHz": 60.5, "highest_NQR_line_MHz": 10.1}, "Mg": {"Vzz_1e21_V_per_m2": 0.177, "asymmetry": 0.0, "Vzz_axis": "along c", "isotope": "25Mg", "quadrupole_coupling_size_MHz": 0.852, "highest_NQR_line_MHz": 0.256}, "F": {"Vzz_1e21_V_per_m2": 2.33, "asymmetry": 0.52}}}, "structure": {"cell": {"a": 5.895, "c": 10.508}, "sites": [["Ba", "2b", 0, 0, 0], ["Sr", "2c", "1/3", "2/3", 0.25], ["Mg", "2d", "2/3", "1/3", 0.25], ["F", "12i", 0.0504, 0.3857, 0.6436]], "relaxed_in": "r²SCAN", "starting_structure": "a calculated one from the Alexandria database"}, "ground_state": {"method": "r²SCAN", "program": "dft", "energy_above_hull_meV_per_atom": 112, "magnetic_order": "none"}, "run_times": {"this_property": ["r²SCAN single point with electric field gradients (18 atoms, 150 k-points): 14 s on 4 vCPUs (AMD EPYC)."]}}